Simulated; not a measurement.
{"material": "amorphous Si₈₅P₁₅ oxide", "nominal_atomic_percent": {"O": 67.48, "P": 4.88, "Si": 27.64}, "how_its_cells_were_made": "The learned potential PET-MAD-S 1.6 cooled 6 melts of about 100 atoms (starting temperature 4200 to 4500 K) at 92 to 99 K/ps, with its pressure corrected to DFT's, to 45% of their starting temperature, and then to 300 K in a few ps. VASP, in r²SCAN+rVV10 without spin, then relaxed each glass's atoms and volume at 0 K. Springs kept the hot anions from pairing. So fast a quench leaves more disorder than a real glass has, and the composition may really crystallise or unmix.", "cell": "Number 3 of 6. One cell's values scatter about the glass's.", "atoms_in_the_cell": {"O": 66, "P": 4, "Si": 28}, "structure": {"method": "A learned potential's quench, last relaxed in r²SCAN+rVV10 by our DFT code.", "cubic_cell_side_angstrom": 11.241, "positions_angstrom": {"O": [[1.45, 9.09, 8.2], [2.39, 6.82, 2.93], [0.54, 6.09, 0.16], [10.78, 9.73, 6.33], [5.06, 6.31, 7.22], [9.98, 0.35, 8.29], [4.01, 3.15, 3.18], [5.85, 6.7, 9.71], [0.42, 1.94, 9.79], [9.26, 8.02, 5.32], [1.3, 6.55, 8.82], [0.04, 7.39, 6.7], [7.5, 8.67, 1.07], [8.63, 10.99, 6.15], [8.17, 7.06, 2.99], [0.94, 5.59, 4.69], [11.13, 4.46, 9.6], [5.34, 8.87, 2.54], [4.52, 5.13, 0.25], [9.48, 4.87, 6.41], [6.2, 8.59, 7.8], [2.06, 0.1, 9.21], [9.95, 2.25, 5.73], [4.55, 7.03, 4.73], [6.53, 4.19, 10.15], [9.78, 2.98, 8.13], [2.75, 7.48, 6.71], [4.01, 9.74, 8.59], [0.38, 8.39, 4.34], [1.5, 0.6, 0.52], [6.98, 4.25, 7.02], [5.71, 2.42, 8.2], [6.23, 1.97, 3.41], [1.75, 1.7, 2.65], [8.22, 2.19, 1.69], [10.9, 2.04, 1.41], [2.72, 10.88, 6.61], [9.37, 6.87, 0.69], [8.63, 1.05, 3.94], [7.52, 6.07, 5.23], [2.47, 4.73, 10.19], [2.87, 3.3, 1.01], [6.87, 6.09, 0.83], [6.38, 10.91, 8.92], [7.09, 10.98, 2.35], [3.09, 5.04, 6.05], [1.98, 3.17, 4.57], [7.71, 6.5, 7.81], [0.07, 11.02, 2.51], [6.71, 8.51, 4.67], [0.64, 3.91, 6.68], [5.33, 10.85, 6.6], [4.08, 0.88, 4.61], [9.17, 9.41, 8.53], [11.09, 6.31, 2.63], [5.84, 10.39, 0.22], [1.47, 4.5, 2.53], [4.2, 3.02, 10.19], [6.39, 1.6, 10.64], [8.34, 11.04, 10.57], [7.36, 1.87, 6.17], [10.94, 10.62, 10.42], [9.85, 4.39, 1.34], [5.13, 3.01, 5.62], [4.14, 9.54, 4.75], [9.34, 2.74, 10.66]], "P": [[3.48, 4.02, 11.12], [1.27, 5.93, 3.19], [0.68, 0.92, 1.85], [10.8, 8.37, 5.53]], "Si": [[10.48, 2.99, 9.55], [5.14, 8.45, 4.14], [8.68, 1.25, 5.52], [6.19, 7.02, 8.14], [6.39, 9.72, 1.61], [0.9, 0.47, 10.26], [10.53, 5.86, 1.17], [4.85, 2.25, 4.21], [7.52, 1.23, 2.81], [4.02, 10.88, 5.62], [9.61, 10.38, 7.25], [9.54, 2.83, 1.02], [6.27, 2.87, 6.74], [10.31, 3.5, 6.7], [5.78, 2.8, 9.76], [5.48, 10.01, 7.97], [7.93, 7.45, 4.53], [9.56, 10.63, 9.59], [2.55, 10.27, 8.12], [3.88, 6.47, 6.11], [1.03, 5.5, 9.99], [6.73, 0.03, 10.43], [7.98, 5.42, 6.63], [2.39, 3.18, 2.93], [7.95, 7.17, 1.4], [5.99, 5.56, 10.84], [1.7, 4.39, 5.54], [1.4, 7.6, 7.6]]}}, "density": {"method": "The volume that VASP's r²SCAN+rVV10 gave after the learned potential's quench.", "known_error": "It was 4% from the measured density (root mean square) in 45 oxide glasses and dense films.", "g_per_cm3": 2.3}, "thermal_conductivity": {"method": "Calculated by the harmonic theory of Allen and Feldman, in r²SCAN+rVV10 without spin, by our plane-wave PAW DFT code. That relaxed the cell's atoms again at its volume, to 0.003 eV/Å, and found its force constants by perturbation theory, at 500 eV and Γ. They were interpolated to 4×4×4 wavevectors, with the long-ranged forces of the Born charges. A mode's diffusivity sums its couplings to the others by the heat flux, and we gave that sum's delta function a Gaussian's standard deviation of 1.5 meV, which is four spacings of the lower half of the modes. The modes have Bose–Einstein statistics, and the structure is frozen at every temperature. Anharmonicity, the long free paths of sound waves, any electrons' heat and a film's interfaces are left out.", "known_error": "It usually reads low, and it failed its check on films. For about 55 bulk oxide glasses at room temperature, it gave a median 0.8 of the measured value, and 0.65 to 1.1 for eight in ten. About a quarter of those were measured as diffusivities, which we multiplied by our own heat capacities. For 19 oxide and nitride films the median was 0.8 too, but that range was 0.5 to 1.6, and it predicted the changes between one laboratory's films no better than assuming none. In–Zn and In–Ga–Zn oxides read 0.45 to 0.75, and no oxide of Hf or Zr could be checked. Other temperatures are nearly unchecked, and the cold values can be much lower still, as Si₃N₄'s was at 100 K.", "at_300_k_w_per_m_k": 0.928, "along_x_y_and_z_at_300_k_w_per_m_k": [0.919, 0.844, 1.02], "by_temperature_w_per_m_k": {"100 K": 0.47, "150 K": 0.646, "200 K": 0.77, "250 K": 0.86, "300 K": 0.928, "400 K": 1.02, "500 K": 1.08, "600 K": 1.12}}, "dielectric_response": {"method": "Perturbation theory in r²SCAN+rVV10 by our DFT code, on a shifted 2×2×2 mesh, with the ions' part from the harmonic modes at Γ. One soft mode can dominate that part in a cell.", "known_error": "These weren't themselves checked against measurements. In 356 oxide cells both constants were a median 2% above those of a method in VASP, whose static constant erred by about 25% against measured oxides. That one was 1.6 to 1.8 times too high for five of nine films with much La or Zr, and only 0.4 to 0.6 of the four highest measured constants, those of Nb₂O₅, SrTa₂O₆, LaLuO₃ and a bismuth borate.", "electronic_dielectric_constant": 2.19, "static_dielectric_constant": 4.04, "mean_born_charges_e": {"O": -1.59, "P": 3.39, "Si": 3.26}}, "run_times": ["r²SCAN+rVV10 relaxation, perturbation theory with a field and Allen–Feldman sums in our DFT code (98 atoms): 413 s on 16 vCPUs (AMD EPYC)."]}